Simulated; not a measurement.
{"formula": "CuCrO2", "space_group": "R-3m", "property": "the elastic constants, and the bulk, shear and Young's moduli", "method": {"name": "small strains, starting from the crystal as relaxed in MS2", "program": "VASP 6.6.1", "run_in": "MS2", "as_run": ["VASP strained the relaxed crystal, in MS2."], "by_quantity": ["bulk modulus: MS2, Hill's mean"], "in_general": "The cell is strained slightly along each independent direction, its atoms are relaxed, and the elastic constants are read from the stresses, in the ground state's own method and magnetic order. The moduli are Hill's means for a dense polycrystal at 0 K. They say how a perfect crystal gives at first, and nothing of when it yields or breaks. Our DFT code, VASP or ABINIT gives the forces and stresses, and our own scripts fit the constants to them. Outside our DFT code they also relax the atoms, and they correct VASP's stress for its cutoff."}, "notes": ["VASP strained the relaxed crystal, in MS2."], "values": {"bulk_modulus_in_GPa": 171, "shear_modulus_in_GPa": 61, "Young's_modulus_in_GPa": 163}, "structure": {"cell": {"a": 2.953, "c": 17.147}, "sites": [["Cu", "3a", 0, 0, 0], ["Cr", "3b", 0, 0, 0.5], ["O", "6c", 0, 0, 0.1074]], "relaxed_in": "MS2", "starting_structure": "a measured one from the Crystallography Open Database"}, "notes_on_the_results": {"notes": ["Elastic constants in GPa (atoms relaxed under strains of about 1%, x along a and y in the plane of a and b, averaged over magnetic domains): C₁₁ = 231, C₁₂ = 81.5, C₁₃ = 142, C₃₃ = 489, C₄₄ = 35.6, C₁₄ = −4.7.", "A polycrystal, by Hill's mean: bulk modulus 171 GPa, shear modulus 60.7 GPa, Young's modulus 163 GPa, Poisson's ratio 0.34."]}, "run_times": {"this_calculation": ["The learned potential PET-OMat, finite-difference Hessian to precondition DFT's relaxation, 9 runs (16 atoms): 12 to 14 s each on 4 vCPUs (AMD EPYC), summing to 2.0 min.", "VASP, MS2 relaxation in a fixed cell for the elastic constants, 9 runs (16 atoms, 120 k-points, spin-polarised): from 9.9 min (2 steps) to 31 min (5 steps) on 32 vCPUs (AMD EPYC), summing to 2.8 h.", "Together these used 91 vCPU-hours."]}}